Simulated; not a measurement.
{"material": "amorphous SiO₂/largely crystalline HfO₂ with an oxide layer of 75% Yb and 25% Ba", "family": "dipole layers between amorphous silica and largely crystalline hafnia", "design": {"dopant": "Ba", "codopant": "Yb", "share": 75}, "added_cations_1e14_per_cm2": {"Ba": 1.81, "Yb": 5.44}, "method": "Learned potentials made this structure. NEP89 quenched the two films, and PET-MAD relaxed them, and then, with every mass set to 25 u, melted the middle of the stack at 5000 K, held it at 3200 K for 4.5 ps, cooled it to 1400 K in 9 ps and then to 100 K, and relaxed it. r²SCAN in VASP at 420 eV (PAW, Γ point, dipole correction) then relaxed it for up to 12 steps, towards 0.12 eV/Å. Atoms tagged 0 stayed where the potentials put them, and those tagged 2 moved as one body. A threshold shift is the vacuum step of a blank, which is the same stack with a layer of HfO₂, less this stack's. The learned potential is poor for open 4f shells, so it melted Lu in place of Yb, and only the DFT relaxation tells the two apart. There Yb is trivalent, with its 4f electrons held in the core, so their levels are left out of the gap. Our DFT code has no PAW file of Eu, Gd or Yb with 4f in the core, so VASP calculated these cells. The undoped ones are our DFT code's.", "check_against_measurements": "This method missed its check: for six elements, differences between mean shifts were 0.32 V off, where 0.25 was allowed and predicting no change gives 0.44. That supports a large change's direction, and not its size. The other quantities are unchecked. No measured shift was compared for Ba. No measured shift was compared for Yb.", "limits": "There is no silicon channel, gate metal or fixed charge, and the layer was put at the interface by hand. The potentials have no explicit long-range electrostatics. PET-MAD's energies favour large dipoles more than r²SCAN's do, so it probably exaggerates differences between layers. The slab's free faces can set its gap. The melt's height is fixed by an assumed volume for each oxide, which the added thickness mostly repeats.", "note": "This is one small glass. Its step scatters from glass to glass by 0.6 to 1.2 V, depending on the layer, so only the mean of many is a prediction. A state's shares are of its weight inside VASP's PAW spheres, and another division would give other shares.", "zero_of_the_shifts": "The blank only adds HfO₂ to HfO₂, which should shift nothing, yet its vacuum step lies 0.26 ± 0.05 V from that of the stack with no layer, for an unknown cause. So the zero of these shifts is unsure by about that much, and those from the blank were mostly more negative than the measured ones.", "threshold_shift_of_all_cells_V": {"mean": -0.688, "standard_error": 0.084, "cells": 128, "mean_from_the_stack_with_no_layer": -0.423}, "r2SCAN": {"vacuum_step_hafnia_less_silica_eV": -0.883, "slab_gap_eV": 4.179, "highest_filled_state_shares": {"Si": 0.0, "O": 0.93, "Hf": 0.07, "Yb": 0.0, "Ba": 0.0}, "lowest_empty_state_shares": {"Si": 0.09, "O": 0.27, "Hf": 0.07, "Yb": 0.54, "Ba": 0.03}, "threshold_shift_V": -0.912, "largest_force_left_eV_per_angstrom": 0.836, "dopants": {"Ba": {"effective_coordination_number": 6.44, "oxygen_bond_angstrom": 2.782, "share_of_its_oxygens_on_Si": 0.93, "share_of_its_oxygens_on_Hf": 0.07}, "Yb": {"effective_coordination_number": 5.28, "oxygen_bond_angstrom": 2.214, "share_of_its_oxygens_on_Si": 0.41, "share_of_its_oxygens_on_Hf": 0.67}}, "Si_O_Si_bridges": 41, "oxygens_on_one_Si": 15, "O_O_bonds": 0}, "structure_from_the_learned_potentials": {"cell_angstrom": [10.5, 10.5, 29.0], "elements": "Si O O Si O O Si O O O O O O O O O O O Si Si O Si O O O O Si Si O O Si O O Si Si O Si O Si Si O O O O Si Si O O O O O O O Si Si O O O Si Si Si O O Si O O O Si O O O Si O O O O Hf O O O O Hf O O O O Hf O O O O O O Hf O Hf O O Hf O O O O Hf Hf Hf Hf Hf O Hf Hf Hf Hf O Hf Hf Hf O Hf O O O O Hf O Hf O O O O O O O O O O Hf O O Hf O Hf O O O O O O Yb Yb O O Yb O Ba O Yb Yb Yb O O Ba O", "tags": "0010011010001101100100001001101110110010011110000110110111001001011101011112112111121122221212222122122211212111212211221112211122121222112221121111111111111111111", "positions_angstrom": [[9.808, 4.388, 5.951], [6.827, 3.411, 7.744], [8.971, 6.983, 12.109], [0.954, 9.727, 6.398], [6.502, 7.398, 5.402], [5.033, 6.795, 9.767], [2.956, 4.528, 9.178], [2.878, 5.903, 8.307], [8.435, 7.654, 9.734], [0.759, 0.532, 5.412], [5.803, 4.938, 5.954], [9.678, 7.114, 7.406], [5.659, 6.023, 12.184], [4.466, 2.13, 11.491], [9.866, 4.404, 7.565], [3.09, 8.34, 9.151], [8.311, 1.826, 11.821], [4.779, 7.23, 7.239], [6.358, 0.833, 6.386], [8.261, 1.93, 10.194], [8.28, 4.0, 5.556], [10.03, 7.358, 5.843], [0.396, 3.266, 5.458], [7.738, 0.859, 7.285], [6.134, 4.485, 10.196], [0.888, 8.255, 5.717], [6.811, 3.658, 6.148], [9.689, 7.075, 10.692], [1.34, 9.706, 12.89], [4.859, 0.7, 7.102], [10.301, 4.255, 9.122], [4.253, 9.97, 11.106], [2.389, 2.911, 16.103], [3.263, 0.778, 7.536], [5.872, 3.37, 9.044], [3.516, 4.899, 10.685], [3.914, 7.117, 8.582], [10.159, 9.804, 7.42], [4.827, 1.731, 13.045], [6.037, 6.415, 6.597], [4.265, 3.652, 8.563], [7.717, 2.497, 14.305], [6.683, 2.094, 9.776], [1.427, 3.914, 9.224], [5.028, 5.55, 10.825], [0.844, 1.93, 6.263], [7.196, 6.24, 7.756], [6.655, 10.052, 5.405], [10.175, 5.834, 5.276], [2.156, 0.875, 11.391], [9.965, 5.556, 10.045], [2.39, 1.992, 6.826], [0.467, 7.974, 10.582], [1.86, 0.75, 13.185], [7.415, 8.677, 5.799], [8.703, 0.158, 13.926], [9.256, 3.175, 9.833], [3.323, 1.034, 9.14], [9.21, 0.554, 7.932], [8.287, 7.394, 8.174], [7.744, 1.234, 13.242], [6.299, 2.237, 5.541], [8.869, 8.301, 5.155], [3.656, 0.913, 10.735], [10.222, 1.77, 7.463], [4.158, 9.326, 15.741], [6.193, 0.796, 12.921], [5.759, 9.183, 15.481], [7.6, 8.695, 7.442], [8.929, 0.596, 9.531], [2.43, 9.941, 7.066], [6.476, 3.399, 15.0], [7.581, 0.09, 18.069], [6.55, 7.667, 19.753], [4.393, 7.853, 18.492], [6.235, 8.845, 23.834], [0.48, 6.323, 15.952], [1.422, 7.983, 15.412], [2.737, 8.848, 23.836], [6.337, 5.147, 20.166], [1.771, 10.136, 17.641], [8.313, 0.549, 16.217], [4.605, 0.043, 18.079], [4.481, 6.442, 21.831], [0.93, 2.145, 13.224], [6.301, 8.167, 14.34], [4.48, 2.444, 23.408], [9.733, 6.406, 23.792], [0.983, 9.167, 22.022], [2.733, 3.593, 23.845], [5.997, 2.36, 19.63], [6.231, 1.151, 23.778], [3.509, 1.013, 13.666], [2.734, 10.282, 22.302], [0.976, 1.196, 21.823], [6.235, 10.282, 22.306], [4.479, 1.192, 21.822], [9.712, 0.134, 20.052], [9.734, 10.286, 22.308], [9.735, 8.85, 23.84], [9.631, 5.14, 20.184], [4.484, 9.165, 22.016], [7.984, 1.195, 21.826], [4.485, 7.698, 23.412], [0.854, 6.184, 19.59], [2.797, 4.15, 17.7], [0.981, 2.444, 23.412], [6.01, 9.178, 18.56], [6.228, 3.593, 23.835], [0.975, 9.669, 19.396], [8.266, 6.599, 19.702], [6.461, 3.895, 18.437], [7.986, 7.698, 23.413], [4.684, 4.916, 18.172], [6.232, 5.033, 22.311], [2.732, 5.034, 22.318], [4.677, 6.33, 19.7], [9.815, 7.796, 19.823], [0.984, 7.7, 23.417], [9.731, 1.154, 23.783], [1.057, 4.222, 18.6], [2.818, 5.499, 20.076], [8.312, 2.87, 18.806], [9.733, 5.036, 22.319], [7.987, 6.444, 21.83], [0.674, 2.507, 15.155], [6.196, 10.426, 20.222], [2.67, 10.428, 20.21], [7.984, 3.918, 22.025], [7.987, 9.167, 22.02], [1.746, 7.885, 18.991], [2.734, 6.405, 23.789], [6.486, 8.35, 16.772], [2.729, 1.151, 23.773], [0.982, 3.92, 22.03], [6.236, 6.402, 23.783], [7.928, 1.161, 19.728], [9.671, 2.076, 16.44], [4.479, 3.915, 22.02], [7.982, 2.447, 23.412], [9.731, 3.595, 23.845], [4.335, 1.174, 19.69], [10.226, 6.255, 17.742], [0.979, 6.447, 21.835], [1.45, 0.554, 14.993], [5.215, 2.977, 14.023], [6.416, 0.156, 15.523], [3.378, 2.316, 18.413], [7.465, 6.783, 15.641], [10.425, 9.129, 14.48], [6.924, 4.925, 14.801], [2.395, 5.959, 16.818], [2.804, 8.168, 17.046], [9.474, 9.602, 16.292], [8.01, 4.746, 12.335], [9.388, 7.123, 14.981], [2.107, 9.136, 10.824], [3.166, 0.808, 16.512], [9.644, 4.064, 17.707], [6.324, 3.038, 16.556], [0.017, 4.416, 15.54], [6.364, 8.498, 11.761], [7.752, 5.473, 17.86]]}, "structure_after_r2SCAN": {"cell_angstrom": [10.5, 10.5, 29.0], "elements": "Si O O Si O O Si O O O O O O O O O O O Si Si O Si O O O O Si Si O O Si O O Si Si O Si O Si Si O O O O Si Si O O O O O O O Si Si O O O Si Si Si O O Si O O O Si O O O Si O O O O Hf O O O O Hf O O O O Hf O O O O O O Hf O Hf O O Hf O O O O Hf Hf Hf Hf Hf O Hf Hf Hf Hf O Hf Hf Hf O Hf O O O O Hf O Hf O O O O O O O O O O Hf O O Hf O Hf O O O O O O Yb Yb O O Yb O Ba O Yb Yb Yb O O Ba O", "tags": "0010011010001101100100001001101110110010011110000110110111001001011101011112112111121122221212222122122211212111212211221112211122121222112221121111111111111111111", "positions_angstrom": [[9.808, 4.388, 5.951], [6.827, 3.411, 7.744], [9.353, 7.212, 12.146], [0.954, 9.727, 6.398], [6.502, 7.398, 5.402], [5.0, 6.805, 9.797], [2.956, 4.522, 9.181], [2.878, 5.903, 8.307], [8.408, 7.56, 9.762], [0.759, 0.532, 5.412], [5.803, 4.938, 5.954], [9.678, 7.114, 7.406], [5.732, 5.992, 12.157], [4.202, 1.998, 11.553], [9.866, 4.404, 7.565], [3.115, 8.383, 9.037], [8.226, 1.718, 11.794], [4.779, 7.23, 7.239], [6.358, 0.833, 6.386], [8.223, 1.909, 10.18], [8.28, 4.0, 5.556], [10.03, 7.358, 5.843], [0.396, 3.266, 5.458], [7.738, 0.859, 7.285], [6.143, 4.465, 10.169], [0.888, 8.255, 5.717], [6.811, 3.658, 6.148], [9.79, 7.091, 10.594], [1.193, 9.225, 12.841], [4.859, 0.7, 7.102], [10.279, 4.224, 9.131], [4.281, 9.87, 11.053], [1.97, 2.31, 16.106], [3.263, 0.778, 7.536], [5.865, 3.345, 9.036], [3.526, 4.902, 10.691], [3.914, 7.117, 8.582], [10.159, 9.804, 7.42], [4.596, 1.495, 13.066], [6.037, 6.415, 6.597], [4.265, 3.652, 8.563], [7.532, 2.398, 14.168], [6.636, 2.051, 9.754], [1.419, 3.916, 9.236], [5.062, 5.523, 10.818], [0.844, 1.93, 6.263], [7.196, 6.24, 7.756], [6.655, 10.052, 5.405], [10.175, 5.834, 5.276], [2.041, 0.483, 11.37], [9.966, 5.516, 10.096], [2.39, 1.992, 6.826], [0.529, 7.937, 10.174], [1.668, 0.287, 13.193], [7.415, 8.677, 5.799], [8.429, -0.081, 13.838], [9.228, 3.158, 9.844], [3.294, 1.023, 9.141], [9.21, 0.554, 7.932], [8.287, 7.394, 8.174], [7.582, 1.11, 13.166], [6.299, 2.237, 5.541], [8.869, 8.301, 5.155], [3.531, 0.755, 10.719], [10.222, 1.77, 7.463], [3.754, 8.801, 15.58], [6.026, 0.678, 12.862], [5.36, 8.676, 15.356], [7.6, 8.695, 7.442], [8.91, 0.581, 9.521], [2.43, 9.941, 7.066], [6.27, 3.162, 14.952], [7.276, -0.623, 17.938], [6.15, 7.027, 19.613], [3.981, 7.228, 18.376], [5.868, 8.211, 23.69], [0.235, 5.596, 15.769], [1.03, 7.344, 15.23], [2.37, 8.214, 23.692], [5.968, 4.525, 20.064], [1.365, 9.529, 17.527], [7.954, -0.272, 16.037], [4.204, -0.583, 17.97], [4.114, 5.808, 21.687], [0.66, 1.612, 13.208], [6.028, 7.746, 14.236], [4.113, 1.811, 23.263], [9.366, 5.772, 23.648], [0.616, 8.533, 21.878], [2.366, 2.959, 23.701], [5.65, 1.696, 19.447], [5.864, 0.518, 23.634], [3.321, 0.659, 13.651], [2.367, 9.648, 22.158], [0.609, 0.563, 21.678], [5.868, 9.649, 22.161], [4.112, 0.558, 21.678], [9.35, -0.503, 19.934], [9.368, 9.652, 22.164], [9.368, 8.216, 23.696], [9.269, 4.538, 20.042], [4.117, 8.531, 21.872], [7.617, 0.562, 21.682], [4.118, 7.065, 23.268], [0.46, 5.574, 19.436], [2.438, 3.535, 17.671], [0.614, 1.81, 23.268], [5.577, 8.544, 18.46], [5.861, 2.959, 23.691], [0.613, 9.049, 19.286], [7.871, 5.988, 19.621], [6.146, 3.293, 18.369], [7.619, 7.065, 23.269], [4.345, 4.278, 18.073], [5.865, 4.399, 22.167], [2.365, 4.4, 22.174], [4.307, 5.697, 19.558], [9.439, 7.165, 19.649], [0.617, 7.067, 23.273], [9.364, 0.52, 23.639], [0.658, 3.649, 18.467], [2.438, 4.868, 19.9], [7.98, 2.249, 18.751], [9.366, 4.402, 22.175], [7.62, 5.811, 21.686], [0.278, 1.795, 15.142], [5.835, 9.794, 20.089], [2.324, 9.784, 20.082], [7.617, 3.285, 21.881], [7.621, 8.534, 21.876], [1.366, 7.272, 18.84], [2.367, 5.772, 23.644], [6.012, 7.83, 16.664], [2.362, 0.517, 23.629], [0.616, 3.286, 21.886], [5.87, 5.769, 23.639], [7.572, 0.507, 19.578], [9.291, 1.232, 16.396], [4.112, 3.282, 21.876], [7.615, 1.813, 23.268], [9.364, 2.962, 23.7], [3.974, 0.55, 19.574], [9.891, 5.662, 17.494], [0.612, 5.813, 21.69], [1.265, -0.009, 14.933], [4.949, 2.724, 14.068], [6.032, -0.337, 15.435], [3.008, 1.732, 18.372], [7.382, 6.514, 15.639], [10.051, 8.269, 14.043], [6.642, 4.711, 14.833], [2.087, 5.326, 16.666], [2.427, 7.58, 16.903], [8.754, 8.533, 15.804], [8.096, 4.807, 12.528], [9.181, 6.193, 14.575], [2.235, 8.802, 10.908], [2.811, 0.263, 16.442], [9.255, 3.452, 17.596], [6.151, 2.626, 16.457], [-0.398, 3.677, 15.506], [6.377, 8.511, 11.746], [7.45, 4.88, 17.845]]}, "run_times": ["melt and quench of 2 cells with the learned potential PET-MAD, 64 runs (163 atoms): 3,443 to 9,035 s each on 4 vCPUs (AMD EPYC, Intel Xeon).", "r²SCAN relaxation in VASP, 128 runs (163 atoms): 1,469 to 5,126 s each on 16 vCPUs (AMD EPYC, Intel Xeon).", "HSE06 single point in VASP, 4 runs (163 atoms): 1,320 to 2,649 s each on 16 vCPUs (AMD EPYC, Intel Xeon)."]}